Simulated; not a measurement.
{"formula": "Ba3TeO6", "space_group": "R-3", "property": "orbital make-up of the electronic states", "method": {"name": "r²SCAN, with Löwdin's projections of the states", "program": "our DFT code", "known_error": "In our tests on 61 crystals, our DFT code and VASP agreed within 0.05 eV on a centre and 1 point on a share nine times in ten, but another choice of orbitals often changes a share by 10 to 60% of itself, and typically moves a centre by 0.1 eV, or by 0.3 for an early metal's d and 0.7 for a metal's p."}, "notes": ["Our DFT code projects the states on free atoms' orbitals, made orthogonal by Löwdin's method, and our own script averages over energy, so counts and shares are approximate.", "A shell's centre is the mean energy of the middle 80% of its filled states, over all its element's atoms, and its marks are the means around their 10% and 90% points. Its count includes its share of the bonds, so a formally empty shell has one too.", "What a shell has below the lowest energy that is counted, as in the 2s bands of N, O and F, is left out, so its count can be short.", "Energies are from the valence-band top, and states are counted down to −12 eV, or −17 for Ba 5p and Te 5s. A shell may have gaps between its marks, so its centre is a mean and needn't be a level. Weight in a distant band can pull a mark far out, and the centre too.", "The shares of the highest filled and the lowest empty state are means over any states that are degenerate with them. Those within 0.3 eV can differ, since a flatter band nearby can outweigh that state.", "The empty d shell of Ba is projected on for the shares, and not for the counts.", "The d shell of Ba is wide enough to take in part of the neighbours' states, so its weight in the filled states can be too high.", "These states are calculated without spin–orbit coupling, which would split Ba 5p and Te 5p.", "The remaining notes are on the crystal's structure and ground state.", "The gap in r²SCAN is typically 20 to 30% too narrow, by our tests."], "caution": "Some of these results are doubtful; see the notes after them.", "values": {"filled_shells": {"Ba 5p": {"electrons_per_atom": 5.9, "centre_eV": -10.7, "lower_mark_eV": -11.2, "upper_mark_eV": -9.5}, "Te 5s": {"electrons_per_atom": 0.7, "centre_eV": -8.54, "lower_mark_eV": -11.1, "upper_mark_eV": -8.1}, "Te 5p": {"electrons_per_atom": 1.3, "centre_eV": -4.46, "lower_mark_eV": -5.1, "upper_mark_eV": -4.2}, "O 2p": {"electrons_per_atom": 5.2, "centre_eV": -1.61, "lower_mark_eV": -5.0, "upper_mark_eV": -0.3}}, "shares_within_0.3_eV_of_the_valence_band_top_percent": {"O 2p": 94, "Ba 5d": 3, "the rest": 3}, "shares_within_0.3_eV_of_the_conduction_band_bottom_percent": {"Ba 5d": 22, "O 2p": 21, "Te 5s": 16, "the rest": 41}, "shares_of_the_highest_filled_state_percent": {"O 2p": 96, "Ba 5d": 1, "the rest": 3}, "shares_of_the_lowest_empty_state_percent": {"O 2p": 18, "Te 5s": 13, "Ba 5d": 13, "the rest": 57}}, "structure": {"cell": {"a": 10.361, "c": 12.096}, "sites": [["Ba", "18f", 0.0352, 0.2686, 0.211], ["Te", "3a", 0, 0, 0], ["Te", "3b", 0, 0, 0.5], ["O", "18f", 0.0237, 0.1635, 0.9062], ["O", "18f", 0.0223, 0.1671, 0.4102]], "relaxed_in": "r²SCAN", "starting_structure": "a calculated one from the Alexandria database"}, "ground_state": {"method": "r²SCAN", "program": "our DFT code", "energy_above_hull_meV_per_atom": 82, "magnetic_order": "none"}, "notes_on_the_results": {"notes": ["The highest energy at which Ba 5p holds most of the states is −10.27 eV, and the next band begins 1.65 eV above that.", "The rest of the states lies in shells that aren't named, such as most elements' outer s, or in no orbital, as between the atoms. At the conduction-band bottom it is so large that the named shells are a poor description. Most metals' empty p shells aren't projected on, so their neighbours' counts and shares take in part of that weight.", "The remaining notes are on the crystal's structure and ground state.", "The crystal lies 82 meV per atom above another structure of this formula, one built by analogy with a form of Sr₃TeO₆, in space group P-1."]}, "run_times": {"this_property": ["Our DFT code, r²SCAN single point with density of states, 2 runs (20 atoms, 4×4×4 k-mesh, 8×8×8 k-mesh for the density of states): 29 s each on 16 vCPUs (AMD EPYC).", "Of these, the runs added for the analysis of the shells (methods run: r²SCAN) used 7.7 vCPU-minutes.", "Of these, the runs added for the analysis of the band edges (methods run: r²SCAN) used 7.7 vCPU-minutes.", "A calculation may also rest on runs that weren't added for it."]}}